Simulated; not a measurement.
{"formula": "Cu3PSe2S2", "space_group": "Pmn2_1", "property": "point defect", "of": {"defect": "Cu vacancy", "site": ["Cu", "2a", 0, 0.1721, 0]}, "method": {"name": "HSE06 supercell at one k-point, with the atoms held where r²SCAN left them after a search in PBEsol, and corrected for its size", "program": "VASP 6.6.1, with our DFT code for the band gap and the permittivities, and pydefect 0.10.1 for the correction"}, "notes": ["A shallow level's depth isn't the hybrid's own, since the model takes its mass and permittivity from the study in r²SCAN.", "The remaining notes are on the crystal's structure and ground state.", "r²SCAN puts Cu's and Ag's filled d levels too high, so such a compound's gap is typically 0.6 to 1.1 eV too narrow, and can close."], "caution": "Some of these results are doubtful; see the notes after them.", "values": {"host_band_gap_eV": 1.57, "stable_charges": [0, -1], "transition_levels": [{"charges": "0/-1", "above_valence_band_eV": 0.06, "below_conduction_band_eV": 1.51, "kind": "shallow acceptor"}]}, "structure": {"cell": {"a": 7.371, "b": 6.509, "c": 6.238}, "sites": [["Cu", "2a", 0, 0.1721, 0], ["Cu", "4b", 0.2476, 0.3406, 0.4621], ["P", "2a", 0, 0.8188, 0.492], ["Se", "2a", 0, 0.1435, 0.6127], ["Se", "2a", 0, 0.8241, 0.1311], ["S", "4b", 0.2348, 0.6623, 0.6016]], "relaxed_in": "r²SCAN", "starting_structure": "a calculated one from the Materials Project"}, "ground_state": {"method": "r²SCAN", "program": "our DFT code", "energy_above_hull_meV_per_atom": 19, "magnetic_order": "none"}, "notes_on_the_results": {"notes": ["Charges from +1 to −1 were calculated, in a supercell of 64 atoms whose images lie 11.6 Å apart. There, at one mean-value k-point, away from Γ, VASP relaxed seven defect structures with PBEsol, and then, with r²SCAN, the best at each charge that the defect held. A relaxation stops, often at its first step in the second functional, once it is predicted to gain under 4 meV more in the first or 8 meV in the second, and that gain is counted. One that runs out of steps may have up to 50 meV left. The size correction (after Kumagai and Oba) uses a static permittivity of 11.4 to 11.8 by axis. Of two sites it is on the one that is lowest at a charge of −1, by 0.13 eV in PBEsol. Its other charges were started only there, and on another site its levels may differ.", "VASP then ran HSE06 on two of the defect's structures and on the perfect cell, with the atoms held. Those are the states that were stable in r²SCAN or might become so, and the hybrid hasn't tested any other charge. The valence-band top is the perfect cell's highest level, moved by r²SCAN's step from its k-point to the true top, and the gap of 1.6 eV is HSE06's by our DFT code.", "As the Fermi level rises through the gap, the defect's charge goes from 0 to −1. (0/−1) is shallow: no deeper state of its hole was found, and a hydrogen-like model with a calculated band mass of 0.61 free-electron masses binds it by roughly 0.061 eV. No positive state was found to be stable in the gap.", "Counting from the valence-band top, the study from r²SCAN's energies, in the same gap, has (0/−1) shallow, about 0.061 eV from the valence-band top by a hydrogen-like model.", "At a charge of −1, its 2 nearest S (at first 2.32 Å away) move about 0.05 Å outwards, and its 2 nearest Se (at first 2.42 Å away) move about 0.15 Å inwards.", "In HSE06 some of the charge is in a band at a charge of 0, so that state is left out.", "These further numbers aren't settled. A state at a charge of 0 isn't counted, since some of the charge is in a band. If it is counted, then by HSE06's own states, at 0 and −1, (0/−1) lies 0.06 eV above the valence-band top. The energy of so spread a hole depends on the cell. At its one k-point, the perfect crystal's highest filled level lies 0.15 eV below the valence-band top, and the hole gains up to 0.11 eV by exchange with itself."], "on_the_method": {"known_error": "This sort of defect wasn't checked systematically, but donors' levels deeper than 0.1 eV were 0.3 eV from measured ones on average, and anion vacancies' 0.5 eV."}}, "run_times": {"this_property": ["Our DFT code, r²SCAN single point (16 atoms, 36 k-points): 16 s on 4 vCPUs (Intel Xeon Platinum 8488C).", "Our DFT code, HSE06 single point with band energies (16 atoms, 54 k-points, bands at 3 k-points): 4.8 min on 16 vCPUs (Intel Xeon).", "Our DFT code, r²SCAN single point with band energies (16 atoms, 64 k-points, bands at 4 k-points): 5 s on 16 vCPUs (AMD EPYC).", "Our DFT code, r²SCAN DFPT Γ-point phonons, permittivity and Born charges with their ground state (16 atoms, 96 k-points, 504-point k-mesh for the density and further k-points of its own for the field's response): 4.5 min on 16 vCPUs (AMD EPYC).", "pydefect, finite-size charge corrections, 7 runs: 2 to 3 s each on 4 vCPUs, summing to 15 s.", "Its runs, timed or not, include those on the perfect crystal, and the semilocal search for the defect's structures."]}}